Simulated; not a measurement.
{"formula": "PbMoO4", "space_group": "I4_1/a", "property": "the elastic constants, and the bulk, shear and Young's moduli", "method": {"name": "small strains, starting from the crystal as relaxed in MS2", "program": "VASP 6.6.1", "run_in": "MS2", "as_run": ["VASP strained the relaxed crystal, in MS2."], "in_general": "The cell is strained slightly along each independent direction, its atoms are relaxed, and the elastic constants are read from the stresses, in the ground state's own method and magnetic order. The moduli are Hill's means for a dense polycrystal at 0 K. They say how a perfect crystal gives at first, and nothing of when it yields or breaks. Our DFT code, VASP or ABINIT gives the forces and stresses, and our own scripts fit the constants to them. Outside our DFT code they also relax the atoms, and they correct VASP's stress for its cutoff."}, "notes": ["VASP strained the relaxed crystal, in MS2."], "values": {"bulk_modulus_in_GPa": 75, "shear_modulus_in_GPa": 26, "Young's_modulus_in_GPa": 71}, "structure": {"origin_choice": 2, "cell": {"a": 5.438, "c": 12.023}, "sites": [["Pb", "4a", 0, 0.25, 0.125], ["Mo", "4b", 0, 0.25, 0.625], ["O", "16f", 0.1403, 0.0163, 0.7066]], "relaxed_in": "MS2", "starting_structure": "a measured one from the Crystallography Open Database"}, "notes_on_the_results": {"notes": ["Elastic constants in GPa (atoms relaxed under strains of about 1%, x along a and y in the plane of a and b): C₁₁ = 115, C₁₂ = 70.2, C₁₃ = 54.6, C₃₃ = 97.2, C₄₄ = 25.7, C₆₆ = 39.5, C₁₆ = −12.8.", "A polycrystal, by Hill's mean: bulk modulus 75.4 GPa, shear modulus 26.4 GPa, Young's modulus 71.0 GPa, Poisson's ratio 0.34."]}, "run_times": {"this_calculation": ["The learned potential PET-OMat, finite-difference Hessian to precondition DFT's relaxation, 5 runs (12 atoms): 16 to 22 s each on 4 vCPUs (AMD EPYC), summing to 93 s.", "VASP, MS2 relaxation in a fixed cell for the elastic constants, 5 runs (12 atoms, 128 k-points): from 2.4 min (1 step) to 14 min (5 steps) on 16 vCPUs, summing to 39 min.", "Together these used 11 vCPU-hours."]}}